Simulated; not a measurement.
{"property": "capture of carriers at a defect's level", "host": "α-Al₂O₃", "formula": "Al2O3", "space_group": "R-3c", "defect": "C on a site of Al next to Mg on a site of Al", "symbol": "C_Al–Mg_Al", "level": "(+2/+1)", "series": ["Capture at the levels of C_Al–Mg_Al in α-Al₂O₃", "Capture at the (+2/+1) level of C_Al in α-Al₂O₃, alone and with a neighbouring defect", "Capture at the (+2/+1) level of Mg_Al in α-Al₂O₃, alone and with a neighbouring defect"], "method": "Every value is calculated by DFT, and not measured, in our plane-wave PAW DFT code. Each is under its method's name: the screened hybrid HSE06; DD-r²SCAN, which is r²SCAN with a share of 1/ε∞ = 0.322 of unscreened exact exchange; the middle-range hybrid HISS; or plain r²SCAN, whose gap is too narrow. The cell has 190 sites, on r²SCAN's lattice, with one mean-value k-point and smooth cutoffs centred on 510 eV (HSE06 and HISS) and 540 eV (DD-r²SCAN and r²SCAN). Each charge's start came from a search of many sites, shapes and spins in r²SCAN and HSE06, on an earlier build. HSE06 relaxed those starts. To find two states that a downhill path joins, one charge's structure is then given the other charge and relaxed. Each method relaxed both states at those spins, and followed each along the line through the minima, with closed shells kept unpolarised. Lower electronic states were searched for at both minima's structures, and not at the other points. The points take a looser SCF tolerance than the default, which moved a test's energy by under 0.2 meV. Where the carrier leaves its orbital on the defect, the difference of the two curves is extended as a straight line. Levels have Kumagai and Oba's correction (Phys. Rev. B 89, 195205), and count from that method's own band edges. The ions beyond the cell are added, as a second vibration that a point charge displaces, to the relaxation energies, Huang–Rhys factors, light, barriers and cross-sections. Cross-sections follow Alkauskas, Yan and Van de Walle (Phys. Rev. B 90, 075202), on each method's anharmonic curves. All take HSE06's electron–phonon coupling with the bands within 26 meV of the edge, uncorrected for the cell's charge, and a point charge's Sommerfeld factor at HSE06's harmonic mean mass. That analysis is by our own code. There is no spin–orbit coupling, dispersion term, vibrational entropy or narrowing of the gap by vibrations.", "lab_check": {"result": "This kind missed most of the marks that were set before it was compared with measurements. Only its levels passed. The figures are HSE06's, mostly for Si, Ge and GaN, and no gate oxide or silicon nitride was checked.", "levels": "Passed in HSE06 and DD-r²SCAN, and missed in the other two. 55 of 57 were found, and missed by 0.13 eV on average (10% of the gap), and by up to 0.67. DD-r²SCAN's missed by 0.13, HISS's by 0.18 and r²SCAN's by 0.28. Differences within a host missed by 0.14 eV, which is 90% of their mean size, though those over 0.2 eV had the right sign in 93% of pairs. The only three in oxides (Ga₂O₃ and ZnO) were all about 0.4 eV too shallow (34 to 71% of their depth). HSE06's gaps of GaN and AlN are 8% too narrow, and the other hybrids' 5 to 16% too wide. Oxides' gaps may be further off.", "relaxation_energies": "Missed. 20 were too large by 0.17 eV on average (53% of the measured mean), as an offset and not a factor, and the other hybrids' were larger still. In GaN about 0.07 eV of that comes from how the measured ones are defined. Changes within a host were good to 28%, and those over 0.1 eV had the right sign in 96% of pairs. Ten phonon energies were 37% too low, largely as they leave out the ions beyond the cell.", "light": "Missed. All 16 energies were too low, by 0.45 eV on average (17%; DD-r²SCAN's missed by 12% and HISS's by 11%) and by up to 1.3 in ZnO, though changes over 0.2 eV within a host all had the right sign. Ten widths in GaN were within 11% on average, but their order was unreliable.", "cross_sections": "Missed badly. 30 of 44 got a value. The 16 that release under three times their relaxation energy were off by a median factor of 10, and by up to 10⁵. The other 14 were off by a median factor of about 6,000, and by up to 10¹⁰ or more, nearly all too low, as were all 7 at attractive centres.", "barriers": "Missed. The cross-sections' own had a value for only 11, which missed by 0.02 eV on average, or as much as their size. Of the 16 classical barriers on the curves, 8 were under 0.1 eV, and the rest were 0.12 to 2.3 eV. So a high barrier or a small cross-section here doesn't show that the real capture is slow."}, "known_error": "A random sample, of 69 levels of 25 defects, was repeated in HSE06 in a cell about twice as large, at one k-point. In gaps over 2 eV the levels moved by 0.3% of the gap on average, the relaxation energies by 1.5% of their mean and the barriers by 5% of theirs. In narrower gaps those were 1.3%, 7% and 27%, the last mostly in a few cases. Cross-sections typically moved under twofold, but at worst by over 10⁵ (in Ge). By the later, fuller set of those repeats, about one in nine distances between the minima, and one in seven Huang–Rhys factors, moved by 10% or more. Searching 26 crossings in all coordinates changed their barriers by about 20% of their mean, and lowered 5 by over 0.1 eV. In a small cell, VASP's HSE06 repeated 172 sums of the two relaxation energies to 0.3% of their mean in the wider gaps, and to 0.5% in the narrower. In one more it ended in another electronic state, and was 55% higher. A barrier that rests on an extended curve is rough. Searching 61 defects again, with three times the random moves, found a lower state at 7 of their 183 stable charges (4%).", "definitions": "Q is the mass-weighted distance along the straight line from the higher charge's minimum (x = 0) to the lower's (x = 1). A charge's relaxation energy is its energy at the other's structure above its own minimum. Its phonon energy is from the cell's curvature along Q about that minimum, and its Huang–Rhys factor counts the phonons in its relaxation. A barrier on the curves is the least classical energy at which the two states meet, with the carrier at its band's edge. Tunnelling or a crossing off the line can make a real activation energy far lower, and a repulsive centre's field adds to it. Marcus's is (released − λ)²/4λ, for the mean relaxation energy λ, where the two are within twofold. A capture is inverted if it releases more than the final charge's relaxation energy. Light's energies are vertical ones, between the level and that band's edge. They're given where they lie in the gap and both charges keep the carrier on the defect, and don't show that it glows. A width is at half height, for a Gaussian. It takes one vibration along the line for all those in the cell, and so is narrower than they would give wherever soft and stiff ones both take part. A cross-section is for direct capture by many phonons alone, into one final structure, and is the coefficient over √(3kT/m), with the density-of-states mass. It leaves out capture through excited or hydrogen-like states, other vibrations, Auger capture and light, so a real one can be far larger. The carrier is taken to be in its band, though many oxides trap holes by themselves. A host's atom between the sites, with an empty site beside it, has sometimes just swung aside by about 1 Å, with its bonds whole. A small v is a vacancy.", "notes_with_values_in_HSE06_unless_they_name_another_method": ["Some of these results are doubtful; see the notes after them."], "band_gap_eV": {"HSE06": 8.11, "DD-r²SCAN": 10.15, "HISS": 9.45, "r²SCAN": 7.15}, "level_above_valence_band_eV": {"HSE06": 0.59, "DD-r²SCAN": 1.65, "HISS": 1.09, "r²SCAN": -0.02}, "distance_between_the_minima_u½Å": {"HSE06": 1.7, "DD-r²SCAN": 1.78, "HISS": 1.78, "r²SCAN": 1.38}, "longest_move_of_an_atom_Å": {"HSE06": 0.15, "DD-r²SCAN": 0.18, "HISS": 0.18, "r²SCAN": 0.13}, "part_of_each_relaxation_energy_from_ions_beyond_the_cell_eV": 0.39, "states": [{"charge": 2, "net_spin_μB": 2, "structure_in_HSE06": "One C lies 0.83 Å from a 6-fold site of Al, with 3 O at 1.28 to 1.29 Å. One Mg lies on a 6-fold site of Al, with 6 O at 1.94 to 2.25 Å. Those two atoms are 3.09 Å apart.", "relaxation_is_a_rough_one_from_an_extended_curve_in": "HSE06, HISS and r²SCAN", "relaxation_energy_eV": {"HSE06": 1.22, "DD-r²SCAN": 1.6, "HISS": 1.62, "r²SCAN": 0.78}, "phonon_energy_meV": {"HSE06": 54, "DD-r²SCAN": 57, "HISS": 57, "r²SCAN": 43}, "Huang_Rhys_factor": {"HSE06": 19.0, "DD-r²SCAN": 25.0, "HISS": 25.0, "r²SCAN": 13.0}}, {"charge": 1, "net_spin_μB": 1, "structure_in_HSE06": "One C lies 0.86 Å from a 6-fold site of Al, with 3 O at 1.28 to 1.29 Å. One Mg lies on a 6-fold site of Al, with 6 O at 1.94 to 2.27 Å. Those two atoms are 3.09 Å apart.", "relaxation_energy_eV": {"HSE06": 1.47, "DD-r²SCAN": 1.73, "HISS": 1.73, "r²SCAN": 1.0}, "phonon_energy_meV": {"HSE06": 59, "DD-r²SCAN": 62, "HISS": 62, "r²SCAN": 57}, "Huang_Rhys_factor": {"HSE06": 22.0, "DD-r²SCAN": 25.0, "HISS": 25.0, "r²SCAN": 14.0}}], "electron_capture": {"reaction": "C_Al–Mg_Al(+2) + e⁻ → C_Al–Mg_Al(+1)", "centre": "attractive", "energy_released_eV": {"HSE06": 7.53, "DD-r²SCAN": 8.5, "HISS": 8.35, "r²SCAN": 7.17}, "barrier_rests_on_an_extended_curve_in": "HSE06, DD-r²SCAN, HISS and r²SCAN", "barrier_on_the_curves_eV": {"HSE06": "over 2.5", "DD-r²SCAN": "over 2.5", "HISS": "over 2.5", "r²SCAN": "over 2.5"}, "Marcus's_barrier_eV": {"HSE06": "over 2.5", "DD-r²SCAN": "over 2.5", "HISS": "over 2.5", "r²SCAN": "over 2.5"}, "emitted_light_eV": {"HSE06": 6.06, "DD-r²SCAN": 6.77, "HISS": 6.62, "r²SCAN": 6.18}, "its_width_at_0_K_eV": {"HSE06": 0.68, "DD-r²SCAN": 0.81, "HISS": 0.81, "r²SCAN": 0.64}, "absorbed_light_that_frees_the_carrier_eV": {"DD-r²SCAN": 10.1}, "doubts_on_the_cross_section": "In HSE06 the capture releases over three times its relaxation energy, where one vibration gives far too little, and other routes usually take over. The coupling along the line is very weak, as it is where symmetry forbids it, so other vibrations, or a band just past the edge, may carry the capture. An attractive centre often captures much faster through its hydrogen-like states.", "direct_multiphonon_cross_section_at_300_K_cm²": {"HSE06": "under 1e-24", "DD-r²SCAN": "under 1e-24", "HISS": "under 1e-24", "r²SCAN": "under 1e-24"}, "in_HSE06": {"coupling_eV_per_u½Å": 0.002, "coupling_taken_at": "C_Al–Mg_Al(+2)", "Sommerfeld_factor_at_300_K": 20.0}}, "hole_capture": {"reaction": "C_Al–Mg_Al(+1) + h⁺ → C_Al–Mg_Al(+2)", "centre": "repulsive", "energy_released_eV": {"HSE06": 0.59, "DD-r²SCAN": 1.65, "HISS": 1.09, "r²SCAN": -0.02}, "barrier_rests_on_an_extended_curve_in": "HSE06, HISS and r²SCAN", "barrier_on_the_curves_eV": {"DD-r²SCAN": 0.0, "HISS": 0.05}, "Marcus's_barrier_eV": {"HSE06": 0.11, "DD-r²SCAN": 0.0, "HISS": 0.05, "r²SCAN": 0.23}, "emitted_light_eV": {"DD-r²SCAN": 0.05}, "absorbed_light_that_frees_the_carrier_eV": {"HSE06": 2.05, "DD-r²SCAN": 3.38, "HISS": 2.83, "r²SCAN": 0.98}, "direct_multiphonon_cross_section_at_300_K_cm²": {"HSE06": 6.3e-19, "DD-r²SCAN": 1.3e-17, "HISS": 3e-18, "r²SCAN": 3.5e-21}, "its_range_among_the_hybrids_in_decades": 1.3, "in_HSE06": {"coupling_eV_per_u½Å": 0.037, "coupling_taken_at": "C_Al–Mg_Al(+2)", "Sommerfeld_factor_at_300_K": 0.0013, "coefficient_at_300_K_cm³_per_s": 5e-12, "cross_section_cm²": {"150 K": 6.1e-20, "450 K": 2.3e-18}, "its_activation_energy_near_300_K_eV": 0.09}}, "agreement_between_methods": {"the_level_lies": {"in the gap's lower half": "HSE06, DD-r²SCAN and HISS", "outside the gap": "r²SCAN"}, "the_lower_barrier_on_the_curves_is": {"the hole's": "HSE06, DD-r²SCAN, HISS and r²SCAN"}, "the_electron's_capture_is": {"inverted": "HSE06, DD-r²SCAN, HISS and r²SCAN"}, "the_hole's_capture_is": {"not inverted": "HSE06, HISS and r²SCAN", "inverted": "DD-r²SCAN"}, "range_of_λ_among_the_hybrids_as_percent_of_its_mean": 21}, "atoms_in_HSE06": {"orbital_that_takes_the_carrier": "By Löwdin's projections at x = 0.5 and one k-point, which can make like atoms differ, it has 61% on O10 (mostly p) and 17% on O14 (mostly p), and 5% on the half of the atoms that is furthest from the defect.", "bonds_and_near_distances_that_change_most_Å_from_+2_to_+1": ["O10–O14 2.41 → 2.65", "O10–Al3 2.058 → 1.885", "Al1–O11 1.904 → 2.025", "O10–Al1 1.880 → 1.767", "Al3–O13 1.855 → 1.960", "O14–Al4 2.050 → 1.950", "Al2–O12 1.869 → 1.965"], "columns": "atom | place at x = 0, in Å from the defect's middle | move to x = 1, in Å | moments at x = 0 and 1, in μB | Bader charges likewise", "nearest_atoms": ["C1 | -0.02 -1.39 0.68 | 0.01 0.02 0.03 | 0.01 0.00 | 2.39 2.39", "Mg1 | 0.02 1.39 -0.68 | -0.01 0.00 -0.01 | 0.01 0.01 | 1.75 1.75", "O1 | -0.67 -0.29 0.66 | 0.02 0.03 0.08 | 0.01 0.00 | -1.40 -1.41", "O2 | 1.27 -1.38 0.69 | 0.01 0.01 0.00 | 0.01 0.01 | -1.41 -1.41", "O3 | -0.67 -2.51 0.69 | 0.01 0.02 0.04 | 0.01 0.00 | -1.41 -1.42", "O4 | 1.00 2.84 -1.50 | 0.00 0.00 0.00 | 0.00 0.00 | -1.71 -1.71", "O5 | -1.75 1.48 -1.48 | -0.01 0.01 -0.01 | 0.01 0.00 | -1.71 -1.71", "O6 | 0.77 -0.10 -1.72 | 0.03 0.03 0.02 | 0.75 0.75 | -1.02 -1.02", "O7 | 1.46 1.39 0.77 | 0.00 0.00 0.00 | 0.00 0.00 | -1.71 -1.72", "O8 | -0.76 2.60 0.78 | 0.00 0.00 0.00 | 0.00 0.00 | -1.72 -1.72", "O9 | 0.76 -2.65 -1.63 | 0.03 -0.04 0.01 | 0.06 0.03 | -1.66 -1.68", "O10 | -1.64 -1.43 -1.69 | 0.10 0.05 0.08 | 0.69 0.00 | -1.08 -1.70", "Al1 | -2.48 -2.76 -0.67 | 0.08 0.10 -0.08 | 0.01 0.00 | 2.59 2.59", "Al2 | -2.46 0.10 -2.37 | 0.05 -0.10 0.03 | 0.01 0.00 | 2.59 2.59", "Al3 | 0.05 -1.44 -2.86 | -0.09 0.00 0.12 | 0.02 0.01 | 2.59 2.59", "O11 | -3.03 -3.96 0.71 | 0.01 0.02 -0.01 | 0.00 0.00 | -1.73 -1.72", "O12 | -3.12 1.27 -3.67 | -0.01 -0.01 0.01 | 0.00 0.00 | -1.73 -1.73", "O13 | 1.69 -1.27 -3.72 | -0.02 0.00 0.02 | 0.00 0.00 | -1.72 -1.72", "O14 | -3.10 -1.29 -3.60 | -0.06 0.03 -0.09 | 0.17 0.00 | -1.59 -1.73", "Al4 | -2.36 0.01 -5.00 | -0.03 -0.01 0.03 | 0.00 0.00 | 2.59 2.59", "O15 | 1.47 -4.16 -3.69 | 0.00 -0.01 0.00 | 0.00 0.00 | -1.72 -1.72"]}, "curves_in_HSE06": {"columns": "x | Q in u½Å | the cell's energy in eV above its own minimum, of C_Al–Mg_Al(+2) | of C_Al–Mg_Al(+1). Brackets mark a point that the curve leaves out, as one charge's electrons are changing their state there or before it, and a dash one that wasn't obtained.", "points": ["-1.57 | -2.67 | 2.609 | –", "-1.16 | -1.97 | 1.406 | –", "-0.77 | -1.30 | 0.605 | (2.450)", "-0.38 | -0.65 | 0.148 | 1.731", "0.00 | 0.00 | 0.000 | 1.071", "0.25 | 0.42 | 0.060 | 0.645", "0.50 | 0.85 | 0.234 | 0.294", "0.75 | 1.27 | 0.485 | 0.075", "1.00 | 1.70 | (0.732) | 0.000", "1.34 | 2.28 | (1.014) | 0.146", "1.69 | 2.87 | – | 0.608", "2.05 | 3.47 | – | 1.410", "2.41 | 4.08 | – | 2.612"]}, "host_crystal": {"primitive_cell_Å": ["-4.7596 0.0000 0.0000", "2.3798 -4.1219 0.0000", "-2.3798 1.3740 4.3321"], "supercell_matrix": [[-2, -3, -1], [0, 2, -1], [3, 0, -1]], "nearest_image_Å": 12.7, "means_over_directions_in_r²SCAN": {"optical_permittivity": 3.1, "static_permittivity": 10.1, "mean_longitudinal_optical_phonon_meV": 108}, "masses_of_one_band_and_valley_in_HSE06": {"electron": {"density_of_states": 0.38, "harmonic_mean": 0.38}, "hole": {"density_of_states": 2.1, "harmonic_mean": 0.9}}}, "notes_on_the_results": {"notes_with_values_in_HSE06_unless_they_name_another_method": ["In HSE06 the carrier moves to other atoms on the way to the conduction band, and the curves follow it. Its first orbital might give a lower barrier.", "In r²SCAN the level lies outside the gap, so one of the two charges would give up its carrier to a band."]}, "run_times": ["HSE06 relaxation and search for lower electronic states in our DFT code, 3 runs (190 atoms): 27 to 35 s each on one H100.", "HSE06 in our DFT code: both charges' relaxations, the points of both curves, and the searches for lower electronic states (190 atoms): 240 s on one H100.", "HSE06 relaxation of the perfect supercell, and band edges in the primitive cell, in our DFT code (190 atoms): 22 s on one H200.", "HSE06 electron–phonon couplings with the band edges in our DFT code (190 atoms): 147 s on one H100.", "DD-r²SCAN in our DFT code: both charges' relaxations, the points of both curves, and the searches for lower electronic states (190 atoms): 299 s on one H100.", "DD-r²SCAN relaxation of the perfect supercell, and band edges in the primitive cell, in our DFT code (190 atoms): 14 s on one H200.", "HISS in our DFT code: both charges' relaxations, the points of both curves, and the searches for lower electronic states (190 atoms): 296 s on one H100.", "HISS relaxation of the perfect supercell, and band edges in the primitive cell, in our DFT code (190 atoms): 28 s on one H200.", "r²SCAN in our DFT code: both charges' relaxations, the points of both curves, and the searches for lower electronic states (190 atoms): 985 s on 32 vCPUs (AMD EPYC 9755).", "r²SCAN relaxation of the perfect supercell, and band edges in the primitive cell, in our DFT code (190 atoms): 12 s on 32 vCPUs (AMD EPYC)."]}